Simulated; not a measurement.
{"material": "amorphous SiO₂/largely crystalline HfO₂ with an oxide layer of 75% Ta and 25% Pr", "family": "dipole layers between amorphous silica and largely crystalline hafnia", "design": {"dopant": "Pr", "codopant": "Ta", "share": 75}, "added_cations_1e14_per_cm2": {"Pr": 1.81, "Ta": 5.44}, "method": "Learned potentials made this structure. NEP89 quenched the two films, and PET-MAD relaxed them, and then, with every mass set to 25 u, melted the middle of the stack at 5000 K, held it at 3200 K for 4.5 ps, cooled it to 1400 K in 9 ps and then to 100 K, and relaxed it. r²SCAN in our DFT code at 500 eV (PAW, Γ point, dipole correction) then relaxed it for up to 12 steps, towards 0.12 eV/Å. Atoms tagged 0 stayed where the potentials put them, and those tagged 2 moved as one body. The undoped stacks' and crystalline oxides' values were calculated beforehand in our DFT code, with the same PAW files. A threshold shift is the vacuum step of a blank, which is the same stack with a layer of HfO₂, less this stack's. The learned potential is poor for open 4f shells, so it melted La in place of Pr, and only the DFT relaxation tells the two apart. There Pr is trivalent, with its 4f electrons held in the core, so their levels are left out of the gap.", "check_against_measurements": "This method missed its check: for six elements, differences between mean shifts were 0.32 V off, where 0.25 was allowed and predicting no change gives 0.44. That supports a large change's direction, and not its size. The other quantities are unchecked. No measured shift was compared for Pr.", "limits": "There is no silicon channel, gate metal or fixed charge, and the layer was put at the interface by hand. The potentials have no explicit long-range electrostatics. PET-MAD's energies favour large dipoles more than r²SCAN's do, so it probably exaggerates differences between layers. The slab's free faces can set its gap. The melt's height is fixed by an assumed volume for each oxide, which the added thickness mostly repeats.", "note": "This is one small glass. Its step scatters from glass to glass by 0.6 to 1.2 V, depending on the layer, so only the mean of many is a prediction. A state's shares are as our DFT code divides it among the atoms, and another division would give other shares.", "caution": "Some of these results are doubtful; see the notes after them.", "zero_of_the_shifts": "The blank only adds HfO₂ to HfO₂, which should shift nothing, yet its vacuum step lies 0.26 ± 0.05 V from that of the stack with no layer, for an unknown cause. So the zero of these shifts is unsure by about that much, and those from the blank were mostly more negative than the measured ones. This layer's mean shift is negative from the blank and positive from the stack with no layer, so the calculation doesn't show which way it moves a threshold.", "threshold_shift_of_all_cells_V": {"mean": -0.26, "standard_error": 0.074, "cells": 127, "mean_from_the_stack_with_no_layer": 0.009}, "r2SCAN": {"vacuum_step_hafnia_less_silica_eV": -1.534, "slab_gap_eV": 3.977, "highest_filled_state_shares": {"O": 0.96, "Si": 0.02, "Hf": 0.0, "Ta": 0.01, "Pr": 0.01}, "lowest_empty_state_shares": {"O": 0.43, "Si": 0.0, "Hf": 0.56, "Ta": 0.01, "Pr": 0.0}, "threshold_shift_V": 0.119, "largest_force_left_eV_per_angstrom": 0.399, "dopants": {"Pr": {"effective_coordination_number": 6.03, "oxygen_bond_angstrom": 2.441, "share_of_its_oxygens_on_Si": 0.27, "share_of_its_oxygens_on_Hf": 0.64}, "Ta": {"effective_coordination_number": 4.76, "oxygen_bond_angstrom": 1.928, "share_of_its_oxygens_on_Si": 0.16, "share_of_its_oxygens_on_Hf": 0.56}}, "Si_O_Si_bridges": 43, "oxygens_on_one_Si": 10, "O_O_bonds": 0}, "structure_from_the_learned_potentials": {"cell_angstrom": [10.5, 10.5, 30.0], "elements": "O O O O O Si Si O Si Si Si O Si Si O O O Si O Si Si O O Si Si Si O O O O O Si O O O O O O O O Si O O O Si O O O O O O O O Si O O O Si Si O Si Si Si O Si O Si O O O O O Hf O O O Hf O Hf O O O O O O O Hf O O O Hf Hf O O O O Hf O O O O O O Hf Hf O Hf O Hf O O Hf O O Hf Hf O O Hf O Hf O Hf O Hf O Hf O O Hf O Hf O O Hf O O O O O O O Hf Hf O O O O Ta O O O O Ta Pr Ta O Ta Ta O O O O O O O O Pr O Ta", "tags": "10101100000011110010110100110001001100111010000101011100101101001011011021122222121211221221222121211111111222211122211221121112221212122121121111111111111111111111111111", "positions_angstrom": [[9.473, 7.451, 10.536], [6.463, 9.793, 5.385], [8.146, 6.251, 12.47], [7.145, 3.904, 5.766], [6.414, 4.293, 12.344], [9.303, 0.837, 9.129], [5.062, 9.721, 6.223], [4.737, 3.018, 6.309], [2.286, 0.317, 6.303], [1.471, 7.931, 7.572], [6.609, 5.971, 8.658], [3.157, 4.156, 8.039], [2.601, 5.481, 12.057], [8.525, 6.176, 10.862], [1.162, 8.125, 9.16], [3.709, 4.461, 12.703], [5.326, 6.929, 8.284], [5.747, 4.28, 6.501], [3.098, 7.0, 12.129], [3.699, 2.698, 7.499], [0.096, 8.623, 10.27], [4.814, 2.723, 11.156], [3.79, 0.089, 5.667], [5.0, 3.519, 12.521], [8.681, 3.822, 6.334], [6.807, 9.943, 8.652], [9.834, 10.004, 9.88], [5.138, 8.848, 12.351], [4.597, 8.189, 6.113], [6.177, 4.528, 8.052], [0.676, 4.201, 8.678], [3.9, 1.848, 10.187], [8.748, 3.639, 7.954], [8.982, 10.395, 5.446], [1.242, 5.387, 12.95], [7.02, 6.15, 10.202], [1.889, 9.407, 7.014], [8.011, 6.479, 7.938], [9.73, 2.224, 9.877], [7.679, 0.786, 9.025], [2.147, 4.025, 9.342], [4.516, 2.015, 8.718], [5.24, 2.575, 13.813], [9.978, 0.842, 7.662], [9.97, 1.032, 6.046], [5.452, 10.163, 7.762], [8.366, 7.775, 5.623], [2.413, 2.546, 10.061], [2.732, 6.909, 7.319], [0.983, 8.979, 11.596], [0.962, 0.732, 5.439], [8.233, 8.728, 16.228], [4.055, 0.308, 10.706], [3.21, 10.462, 15.371], [9.45, 2.54, 5.687], [2.49, 1.681, 7.176], [5.596, 6.492, 13.503], [7.912, 9.303, 5.964], [5.379, 10.059, 11.334], [6.312, 9.449, 10.121], [9.066, 6.73, 6.678], [6.88, 5.544, 13.225], [4.341, 6.862, 6.974], [4.889, 5.607, 6.069], [5.837, 1.075, 13.945], [9.337, 5.275, 5.996], [9.712, 3.728, 9.248], [6.141, 0.582, 12.368], [0.046, 7.358, 7.008], [2.363, 5.126, 10.487], [9.236, 4.796, 10.378], [7.828, 9.237, 7.598], [9.506, 9.368, 23.075], [1.937, 2.173, 20.138], [6.278, 7.933, 19.496], [0.119, 0.618, 22.796], [6.838, 7.617, 24.166], [5.686, 2.367, 24.605], [4.247, 2.366, 23.086], [2.878, 9.359, 24.548], [0.934, 4.418, 19.934], [0.434, 5.868, 24.611], [2.577, 9.481, 14.163], [5.687, 5.871, 24.605], [5.916, 3.954, 18.973], [9.528, 2.955, 15.484], [6.838, 4.118, 24.171], [2.877, 5.862, 24.559], [9.144, 7.587, 18.706], [0.12, 4.116, 22.799], [9.504, 2.368, 23.078], [0.057, 6.1, 19.157], [2.841, 0.616, 22.6], [5.367, 4.116, 22.789], [2.878, 2.358, 24.564], [1.665, 7.105, 19.512], [9.505, 5.868, 23.074], [4.179, 4.365, 16.06], [0.435, 2.365, 24.615], [0.385, 0.671, 14.05], [4.434, 2.74, 21.035], [0.029, 0.463, 19.485], [6.418, 6.05, 17.278], [6.31, 3.806, 20.935], [8.583, 4.481, 16.282], [2.781, 9.74, 19.723], [8.041, 7.531, 20.44], [5.368, 7.614, 22.78], [4.249, 5.864, 23.085], [2.844, 7.604, 22.599], [8.125, 2.371, 24.543], [5.409, 6.118, 19.067], [4.143, 7.31, 18.006], [4.323, 5.509, 20.852], [1.586, 7.613, 24.184], [1.585, 4.113, 24.191], [8.094, 4.118, 22.586], [9.054, 9.311, 21.029], [3.903, 7.917, 13.66], [8.094, 0.622, 22.586], [6.835, 0.618, 24.169], [6.946, 5.709, 20.512], [1.602, 0.396, 20.687], [8.126, 9.368, 24.536], [2.919, 4.016, 20.448], [1.198, 2.67, 17.438], [8.561, 0.682, 20.314], [2.842, 4.105, 22.607], [0.436, 9.365, 24.612], [4.251, 9.364, 23.077], [8.647, 2.047, 18.526], [1.587, 0.614, 24.187], [8.044, 10.019, 18.656], [0.122, 7.618, 22.79], [10.496, 2.794, 19.126], [5.687, 9.368, 24.598], [8.126, 5.871, 24.538], [10.115, 0.436, 16.644], [8.096, 7.615, 22.583], [9.557, 4.537, 18.091], [9.533, 6.154, 20.882], [5.365, 0.618, 22.784], [5.289, 5.988, 15.659], [2.462, 8.397, 18.256], [2.4, 1.322, 15.584], [9.622, 2.32, 20.991], [7.121, 0.554, 14.728], [1.585, 5.746, 16.94], [9.416, 9.292, 17.505], [3.097, 6.519, 14.896], [5.677, 0.961, 17.843], [9.238, 9.266, 13.012], [0.671, 8.573, 17.361], [0.512, 9.344, 13.39], [5.852, 9.191, 17.449], [0.462, 1.755, 15.63], [7.025, 3.232, 16.616], [6.756, 2.372, 18.208], [1.121, 5.869, 14.816], [0.649, 7.754, 14.346], [1.509, 3.9, 15.149], [4.654, 0.221, 14.677], [3.384, 9.644, 16.753], [3.36, 4.33, 18.565], [6.952, 2.002, 20.356], [7.162, 5.23, 14.807], [9.839, 5.738, 15.34], [7.308, 8.892, 13.994], [5.324, 8.049, 15.372], [2.504, 4.124, 16.858]]}, "structure_after_r2SCAN": {"cell_angstrom": [10.5, 10.5, 30.0], "elements": "O O O O O Si Si O Si Si Si O Si Si O O O Si O Si Si O O Si Si Si O O O O O Si O O O O O O O O Si O O O Si O O O O O O O O Si O O O Si Si O Si Si Si O Si O Si O O O O O Hf O O O Hf O Hf O O O O O O O Hf O O O Hf Hf O O O O Hf O O O O O O Hf Hf O Hf O Hf O O Hf O O Hf Hf O O Hf O Hf O Hf O Hf O Hf O O Hf O Hf O O Hf O O O O O O O Hf Hf O O O O Ta O O O O Ta Pr Ta O Ta Ta O O O O O O O O Pr O Ta", "tags": "10101100000011110010110100110001001100111010000101011100101101001011011021122222121211221221222121211111111222211122211221121112221212122121121111111111111111111111111111", "positions_angstrom": [[9.457, 7.469, 10.466], [6.463, 9.793, 5.385], [8.253, 6.261, 12.438], [7.145, 3.904, 5.766], [6.578, 4.278, 12.332], [9.296, 0.843, 9.126], [5.062, 9.721, 6.223], [4.737, 3.018, 6.309], [2.286, 0.317, 6.303], [1.471, 7.931, 7.572], [6.609, 5.971, 8.658], [3.157, 4.156, 8.039], [2.705, 5.477, 11.973], [8.55, 6.179, 10.828], [1.175, 8.155, 9.158], [3.888, 4.494, 12.518], [5.326, 6.929, 8.284], [5.747, 4.28, 6.501], [3.117, 7.011, 12.107], [3.699, 2.698, 7.499], [0.084, 8.63, 10.247], [4.99, 2.692, 11.081], [3.79, 0.089, 5.667], [5.152, 3.525, 12.422], [8.681, 3.822, 6.334], [6.807, 9.943, 8.652], [9.827, 10.016, 9.887], [5.094, 8.855, 12.39], [4.597, 8.189, 6.113], [6.177, 4.528, 8.052], [0.676, 4.201, 8.678], [3.942, 1.869, 10.201], [8.748, 3.639, 7.954], [8.982, 10.395, 5.446], [1.405, 5.185, 12.891], [7.032, 6.15, 10.198], [1.889, 9.407, 7.014], [8.011, 6.479, 7.938], [9.734, 2.222, 9.875], [7.675, 0.792, 9.012], [2.156, 4.042, 9.336], [4.516, 2.015, 8.718], [5.275, 2.607, 13.749], [9.978, 0.842, 7.662], [9.97, 1.032, 6.046], [5.452, 10.163, 7.762], [8.366, 7.775, 5.623], [2.468, 2.6, 10.114], [2.732, 6.909, 7.319], [0.906, 8.94, 11.622], [0.962, 0.732, 5.439], [8.047, 8.748, 16.305], [4.047, 0.333, 10.744], [3.286, 10.516, 15.486], [9.45, 2.54, 5.687], [2.49, 1.681, 7.176], [5.7, 6.519, 13.42], [7.912, 9.303, 5.964], [5.358, 10.049, 11.362], [6.299, 9.471, 10.133], [9.066, 6.73, 6.678], [6.979, 5.58, 13.181], [4.341, 6.862, 6.974], [4.889, 5.607, 6.069], [5.889, 1.134, 13.975], [9.337, 5.275, 5.996], [9.719, 3.721, 9.241], [6.141, 0.544, 12.414], [0.046, 7.358, 7.008], [2.405, 5.203, 10.401], [9.251, 4.798, 10.357], [7.828, 9.237, 7.598], [9.174, 9.21, 23.071], [1.618, 1.963, 20.095], [6.123, 7.943, 19.588], [-0.213, 0.461, 22.792], [6.506, 7.46, 24.162], [5.354, 2.21, 24.602], [3.915, 2.209, 23.082], [2.546, 9.202, 24.544], [0.643, 4.233, 19.959], [0.102, 5.711, 24.607], [2.698, 9.536, 14.275], [5.355, 5.714, 24.602], [5.642, 3.965, 18.925], [9.438, 2.813, 15.166], [6.507, 3.961, 24.167], [2.545, 5.705, 24.555], [9.004, 7.523, 18.742], [-0.212, 3.959, 22.795], [9.172, 2.211, 23.074], [-0.221, 5.928, 19.183], [2.509, 0.459, 22.596], [5.035, 3.959, 22.786], [2.546, 2.201, 24.56], [1.451, 6.851, 19.28], [9.173, 5.711, 23.07], [4.303, 4.074, 16.001], [0.103, 2.208, 24.611], [0.567, 0.55, 13.964], [4.133, 2.57, 21.028], [-0.32, 0.268, 19.221], [6.02, 6.194, 17.312], [5.948, 3.759, 20.902], [8.681, 4.352, 16.056], [2.232, 9.56, 19.972], [7.871, 7.466, 20.439], [5.036, 7.457, 22.776], [3.918, 5.707, 23.081], [2.512, 7.447, 22.596], [7.794, 2.214, 24.539], [5.195, 6.174, 19.151], [3.941, 7.484, 18.301], [4.046, 5.297, 20.778], [1.255, 7.456, 24.181], [1.253, 3.956, 24.187], [7.762, 3.96, 22.582], [8.868, 9.245, 21.026], [3.884, 7.87, 13.697], [7.762, 0.465, 22.582], [6.503, 0.461, 24.165], [6.681, 5.655, 20.547], [1.004, 0.312, 20.754], [7.794, 9.211, 24.532], [2.626, 3.791, 20.39], [0.893, 2.455, 17.318], [8.22, 0.594, 20.234], [2.51, 3.948, 22.603], [0.104, 9.208, 24.609], [3.919, 9.207, 23.073], [8.416, 2.017, 18.512], [1.255, 0.457, 24.183], [7.761, 9.936, 18.64], [-0.21, 7.461, 22.787], [10.311, 2.638, 18.986], [5.355, 9.21, 24.595], [7.794, 5.714, 24.534], [9.935, 0.364, 16.442], [7.764, 7.458, 22.58], [9.482, 4.454, 17.933], [9.264, 5.995, 20.906], [5.033, 0.461, 22.78], [5.285, 5.831, 15.558], [2.214, 8.424, 18.359], [2.476, 1.403, 15.719], [9.537, 1.966, 20.964], [7.229, 0.68, 14.684], [1.875, 5.319, 16.668], [9.298, 9.372, 17.522], [3.352, 6.231, 14.793], [5.562, 1.018, 17.7], [9.401, 8.869, 13.529], [0.503, 8.562, 17.304], [0.662, 9.17, 13.468], [5.702, 9.089, 17.48], [0.407, 1.694, 15.474], [7.007, 3.364, 16.581], [6.563, 2.456, 18.117], [1.296, 5.634, 14.77], [1.171, 7.542, 14.287], [1.45, 3.56, 14.972], [4.762, 0.309, 14.85], [3.332, 9.671, 16.87], [3.042, 3.74, 18.465], [6.723, 2.022, 20.303], [7.254, 5.253, 14.77], [10.0, 5.655, 15.242], [7.226, 8.967, 14.097], [5.284, 8.0, 15.338], [2.619, 3.597, 16.638]]}, "notes_on_the_results": {"known_limit": "Where our DFT code holds a lanthanide's 4f shell in the core, it uses pslibrary's PAW files with an added f projector. That projector was set by agreement with VASP, so a repeat in VASP isn't wholly independent. "}, "run_times": ["melt and quench of 2 cells with the learned potential PET-MAD, 64 runs (170 atoms): 3,091 to 5,997 s each on 4 vCPUs (AMD EPYC, Intel Xeon).", "r²SCAN relaxation in our DFT code, 128 runs (170 atoms): 136 to 836 s each on 16 vCPUs (AMD EPYC, Intel Xeon).", "HSE06 single point in our DFT code, 4 runs (170 atoms): 491 to 578 s each on 16 vCPUs (AMD EPYC)."]}